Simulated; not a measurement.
{"formula": "Ti4CrIn3", "space_group": "P4/mmm", "property": "plasma frequency and Fermi velocity", "method": {"name": "r²SCAN", "program": "The DFT code and BoltzTraP2 26.3.1", "known_error": "In our tests on 28 metals, its plasma frequencies missed the measured ones by 13% in the median and were mostly too high, most of all in the magnets Fe and FeSn, at 1.7 and 2.6 times the measured."}, "notes": ["BoltzTraP2 interpolated the bands from 366 irreducible k-points. The sums over the Fermi surface are at 300 K, without spin–orbit coupling. The plasma frequency is Drude's, unscreened. All electrons are taken to have one mean free path λ, which isn't calculated. Correlations that make electrons heavier are left out.", "These are the figures of the magnetic order that is given, and can change much with that order.", "The remaining notes are on the crystal's structure and ground state.", "r²SCAN puts the magnetic metals Cr, Fe and Co too low in energy beside many of their compounds, so one that has been made can seem unstable, most of all where that element is among its competing phases.", "r²SCAN can give a metal moments that are too large, or that the real one lacks, and can choose the wrong order."], "caution": "The crystal's structure or ground state is in some doubt; see the notes after the results.", "structure": {"cell": {"a": 3.11, "c": 14.703}, "sites": [["Ti", "2g", 0, 0, 0.0927], ["Ti", "2g", 0, 0, 0.3623], ["Cr", "1c", 0.5, 0.5, 0], ["In", "1d", 0.5, 0.5, 0.5], ["In", "2h", 0.5, 0.5, 0.2291]], "relaxed_in": "r²SCAN", "starting_structure": "a calculated one from the Alexandria database"}, "values": {"plasma_frequency_eV": 3.09, "rms_fermi_velocity_1e5_m_per_s": 3.42, "resistivity_times_mean_free_path_1e-16_ohm_m2": 18.5, "lowest_plasma_frequency_eV": 1.72, "highest_plasma_frequency_eV": 3.59, "resistivity_times_mean_free_path_along_best_axis_1e-16_ohm_m2": 14.1, "resistivity_times_mean_free_path_along_worst_axis_1e-16_ohm_m2": 49.2, "spin_polarisation_of_current_percent": 13}, "ground_state": {"method": "r²SCAN", "program": "dft", "energy_above_hull_meV_per_atom": 41, "magnetic_order": "ferrimagnetic", "kind_of_order_is_decided_in_this_method": false}, "notes_on_the_results": {"notes": ["The plasma frequency is 3.59 eV in the ab plane and 1.72 along c, with a root mean square of 3.09.", "The resistivity times λ is 14.1 × 10⁻¹⁶ Ω m² in the ab plane and 49.2 along c, with a harmonic mean of 18.5.", "The mean plasma frequency is 2.32 eV for the majority spin and 2.04 eV for the minority spin, which add in squares. In these sums the two spins have 0.34 and 0.21 states per eV and atom, with root-mean-square velocities of 3.27 and 3.64 × 10⁵ m/s. With one relaxation time, the current's spin polarisation is 13%, in favour of the majority spin.", "The remaining notes are on the crystal's structure and ground state.", "The magnetic order is undecided, since the lowest states are too close to rank with confidence."]}, "run_times": {"this_property": ["r²SCAN single point with band energies, 5 runs (8 atoms, 676 k-points, spin-polarised): from 12 s (bands at 63 k-points) to 22 s (bands at 366 k-points) on 16 vCPUs (AMD EPYC), summing to 91 s.", "BoltzTraP2, band interpolation and Boltzmann transport, 3 runs (8 atoms, 12 bands): from 6 s (63 irreducible k-points) to 10 s (144 irreducible k-points) on 4 vCPUs (Intel Xeon), summing to 23 s.", "Together these used 26 vCPU-minutes."]}}